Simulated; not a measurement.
{"material": "amorphous As₁₅Ge₁₄Se₆₆Te₅", "family": "infrared chalcogenide glasses", "design": {"base": "Se", "second": "Te", "second_percent": 5, "third": "As", "third_percent": 15, "fourth": "Ge", "fourth_percent": 14}, "nominal_atomic_percent": {"As": 15.0, "Ge": 14.0, "Se": 66.0, "Te": 5.0}, "method": "One cell of this glass, which learned potentials quenched from the melt and DFT then relaxed. One cell's values scatter about the glass's. The melts were cooled under a load, which was chosen to bring six trial glasses near their measured densities. So fast a quench leaves more disorder than a real glass has, and the composition may really crystallise or unmix. VASP then calculated the cells in r²SCAN+rVV10 at one k-point, without spin. A cell counts as relaxed if no force is over 0.15 eV/Å. A learned potential proposes how the ions follow a strain or a field, and directions in which it slides are pinned. That can leave one cell's modulus a fifth too high. The moduli are Voigt's averages, an upper bound. Neighbours are counted within 0.4 Å of the sum of their covalent radii but not across four-membered rings, and their means are over the atoms. The mean bond length averages each kind of bond's median. The formation energy is from the elements' crystals and molecules, whose runs had their own cutoff and k-meshes, with no correction. The electrons' responses are plain r²SCAN's. The spectrum is of independent electrons on a finer mesh, with the empty bands raised by HSE06's shift. Tauc's line is fitted where α is 100,000 to 400,000 per cm. The index is at 1550 nm, from that spectrum alone. The index leaves out the defects' absorption, below the Tauc gap or under 0.25 eV in r²SCAN. A nearly gapless cell's index can be a fifth from the others'.", "check_against_measurements": {"summary": "Against measurements on chalcogenide films and glasses, this method's mean error, and its root-mean-square error in a change, were: density 3% low and 4% (32 cases, and 1 with no value); Young's modulus 14% low and 20% (32 cases); index 7% high and 11% (18 cases); dielectric constant κ 4% high and 24% (8 cases, and 2 with no value); Tauc gap 22% low and 29% (27 cases). Over amorphous materials of all sorts, they were 1% high and 2% for 50 bond lengths, and 1% high and 13% for 53 coordination numbers. Between like materials the Tauc gap did no better than predicting no change. There were too few cases to judge dielectric constant κ. No formation energy or thermal conductivity was compared.", "properties": {"density": {"bar": "met", "least_change_taken_as_resolved": "10%"}, "Young's modulus": {"bar": "missed, with an error in a change of 20%, against a bar of 13% and 44% for predicting no change", "least_change_taken_as_resolved": "22%"}, "refractive index": {"bar": "missed, with an error in a change of 11%, against a bar of 3.5% and 22% for predicting no change", "least_change_taken_as_resolved": "13%"}, "mean bond length": {"bar": "missed, with an error in a change of 2.7% among films, against a bar of 2% and 22% for predicting no change", "least_change_taken_as_resolved": "4%"}, "mean coordination number": {"bar": "missed, with an error in a change of 13% (15% among films), against a bar of 10% and 69% for predicting no change", "least_change_taken_as_resolved": "17%"}}, "failed": {"Tauc gap, between like materials": "an error in a change of 29%, against a bar of 9% and 24% for predicting no change"}}, "atoms_in_the_cell": {"As": 14, "Ge": 14, "Se": 64, "Te": 5}, "density_g_per_cm3": 4.438, "mean_coordination": 2.433, "mean_bond_length_angstrom": 2.413, "formation_energy_ev_per_atom": -0.082, "failures": ["It gave no elastic constants. They came out unstable, which this method's noise can cause."], "structure_from_the_learned_potential": {"cubic_cell_side_angstrom": 14.318, "positions_angstrom": {"As": [[10.489, 6.218, 12.932], [6.923, 10.512, 4.171], [9.733, 12.591, 2.042], [9.981, 12.938, 12.148], [10.684, 2.294, 4.17], [2.208, 3.538, 8.907], [9.31, 7.123, 9.772], [4.276, 8.824, 10.851], [6.29, 4.107, 1.727], [4.276, 5.498, 13.75], [1.227, 1.709, 7.53], [6.301, 5.773, 7.839], [1.426, 6.437, 0.452], [5.307, 14.275, 6.084]], "Ge": [[12.236, 7.858, 8.816], [13.654, 1.801, 10.691], [13.86, 3.279, 3.151], [0.919, 0.027, 13.348], [5.236, 4.766, 4.639], [4.402, 11.398, 1.965], [12.702, 7.654, 0.209], [13.87, 9.617, 6.376], [10.844, 5.339, 2.346], [10.7, 1.299, 10.096], [1.777, 4.764, 5.644], [12.404, 12.454, 0.299], [8.704, 13.956, 5.459], [1.794, 8.874, 8.885]], "Se": [[11.322, 10.823, 1.624], [8.532, 10.961, 12.173], [6.386, 1.838, 12.934], [1.873, 9.239, 6.549], [0.451, 12.546, 0.532], [13.328, 11.287, 8.018], [8.608, 2.419, 9.827], [0.958, 3.514, 10.964], [8.298, 9.379, 2.469], [3.583, 6.295, 5.382], [12.044, 11.772, 12.391], [2.412, 2.462, 5.528], [11.407, 5.875, 9.786], [14.198, 2.006, 14.175], [6.321, 9.182, 9.528], [12.763, 7.521, 6.544], [12.08, 3.461, 1.59], [0.488, 8.704, 0.347], [9.216, 5.719, 0.672], [12.465, 1.859, 8.607], [2.543, 14.114, 8.184], [6.741, 5.935, 3.225], [2.349, 6.361, 12.538], [8.119, 12.837, 7.505], [4.037, 13.498, 11.651], [11.744, 2.039, 12.123], [7.471, 8.714, 5.703], [8.208, 2.62, 2.009], [10.097, 4.645, 4.49], [8.697, 5.779, 7.837], [3.252, 0.522, 13.403], [3.512, 13.49, 2.596], [12.795, 5.617, 13.336], [10.313, 9.208, 8.969], [14.214, 12.384, 4.361], [7.231, 5.18, 11.783], [10.311, 12.593, 4.378], [9.408, 8.375, 4.345], [12.985, 2.094, 5.006], [1.268, 2.324, 1.771], [6.241, 3.75, 6.538], [5.397, 9.892, 13.737], [7.356, 0.824, 11.036], [11.168, 0.007, 1.049], [13.18, 10.281, 4.239], [5.959, 12.098, 6.893], [3.626, 6.721, 1.405], [0.259, 13.962, 11.098], [4.686, 9.744, 3.627], [3.352, 7.147, 9.358], [6.744, 14.238, 4.14], [10.452, 13.275, 9.806], [0.749, 5.104, 7.751], [6.515, 11.532, 0.766], [6.131, 6.889, 13.001], [2.825, 10.623, 10.094], [10.962, 8.573, 13.207], [3.215, 10.643, 0.015], [4.604, 3.058, 3.13], [12.105, 7.341, 2.523], [14.051, 8.707, 10.1], [4.348, 0.415, 9.677], [0.315, 5.41, 3.877], [9.653, 1.666, 6.279]], "Te": [[6.982, 0.739, 0.839], [6.803, 11.507, 10.364], [5.623, 4.337, 10.023], [3.087, 13.241, 5.116], [13.178, 13.371, 6.489]]}}, "structure_relaxed_by_dft": {"cubic_cell_side_angstrom": 14.264, "positions_angstrom": {"As": [[10.365, 6.072, 13.04], [6.982, 10.499, 3.992], [9.637, 12.623, 1.969], [9.991, 12.865, 11.924], [10.663, 2.315, 4.333], [2.226, 3.52, 8.891], [9.135, 7.207, 9.847], [4.333, 8.813, 10.66], [6.433, 4.04, 1.662], [4.439, 5.622, 13.713], [1.241, 1.647, 7.541], [6.141, 5.691, 7.823], [1.442, 6.529, 0.394], [5.205, 14.183, 6.147]], "Ge": [[12.127, 7.756, 8.797], [13.554, 1.985, 10.657], [13.808, 3.161, 3.212], [0.894, 0.135, 13.202], [5.269, 4.664, 4.594], [4.423, 11.194, 1.946], [12.591, 7.65, 0.284], [13.669, 9.484, 6.342], [10.868, 5.342, 2.562], [10.619, 1.442, 10.008], [1.816, 4.672, 5.612], [12.353, 12.458, 0.147], [8.636, 14.031, 5.507], [1.736, 8.772, 8.736]], "Se": [[11.279, 10.901, 1.573], [8.501, 10.922, 11.938], [6.378, 1.814, 12.859], [1.727, 9.022, 6.387], [0.452, 12.57, 0.407], [13.377, 11.081, 8.139], [8.462, 2.462, 9.786], [0.991, 3.616, 10.961], [8.478, 9.28, 2.494], [3.626, 6.203, 5.352], [12.001, 11.614, 12.23], [2.459, 2.369, 5.518], [11.192, 5.879, 9.879], [14.264, 2.139, 14.144], [6.275, 9.193, 9.212], [12.586, 7.36, 6.519], [11.984, 3.414, 1.72], [0.412, 8.771, 0.24], [9.186, 5.706, 0.93], [12.389, 2.151, 8.579], [2.473, 13.935, 8.177], [6.779, 5.867, 3.21], [2.493, 6.408, 12.487], [8.046, 12.806, 7.489], [4.004, 13.381, 11.617], [11.63, 2.129, 12.086], [7.609, 9.003, 5.787], [8.3, 2.424, 1.873], [10.161, 4.687, 4.719], [8.526, 5.734, 8.0], [3.212, 0.65, 13.221], [3.527, 13.291, 2.576], [12.687, 5.566, 13.403], [10.265, 9.193, 8.935], [14.122, 12.349, 4.562], [7.242, 5.051, 11.711], [10.352, 12.972, 4.248], [9.519, 8.345, 4.454], [12.956, 2.039, 5.109], [1.213, 2.019, 1.927], [6.257, 3.667, 6.512], [5.489, 9.798, 13.608], [7.31, 0.757, 10.944], [10.999, 0.036, 0.771], [12.901, 10.354, 4.299], [5.974, 11.981, 6.708], [3.619, 6.768, 1.415], [0.168, 14.055, 10.964], [4.753, 9.538, 3.59], [3.333, 7.099, 9.234], [6.688, 0.377, 4.28], [10.479, 13.362, 9.594], [0.742, 5.029, 7.704], [6.564, 11.391, 0.785], [6.337, 6.949, 12.849], [2.764, 10.536, 9.936], [10.762, 8.457, 13.254], [3.304, 10.625, 14.16], [4.651, 3.029, 2.999], [12.137, 7.346, 2.636], [14.033, 8.39, 10.065], [4.334, 0.272, 9.597], [0.376, 5.304, 3.839], [9.66, 1.706, 6.464]], "Te": [[6.846, 0.66, 0.809], [6.693, 11.482, 10.227], [5.449, 4.338, 10.087], [3.053, 13.079, 5.051], [13.024, 13.202, 6.696]]}}, "run_times": ["melt and quench on a learned NEP in LAMMPS, and an anneal on PET-MAD-S 1.6, 6 runs (97 to 103 atoms): 938 to 1,244 s each on 4 vCPUs (AMD EPYC).", "r²SCAN+rVV10 relaxation in VASP, 6 runs (97 to 103 atoms): 476 to 2,298 s each on 16 vCPUs (AMD EPYC).", "r²SCAN response to a field in VASP, 3 runs (97 to 103 atoms): 2,195 to 3,531 s each on 16 vCPUs (AMD EPYC).", "r²SCAN+rVV10 force constants in VASP, 3 runs (97 to 103 atoms): 457 to 668 s each on 16 vCPUs (AMD EPYC).", "r²SCAN+rVV10 elastic constants in VASP, 5 runs (97 to 103 atoms): 773 to 1,505 s each on 16 vCPUs (AMD EPYC, Intel Xeon).", "HSE06 levels in VASP, 4 runs (97 to 103 atoms): 160 to 1,700 s each on 16 vCPUs (AMD EPYC).", "r²SCAN optical spectrum in VASP, 4 runs (97 to 103 atoms): 467 to 1,348 s each on 16 vCPUs (AMD EPYC, Intel Xeon).", "r²SCAN response to a field in VASP, with no result: 141 s on 16 vCPUs (AMD EPYC).", "r²SCAN+rVV10 elastic constants in VASP, with no result: 1,362 s on 16 vCPUs (AMD EPYC)."]}